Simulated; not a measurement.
{"formula": "NaCO2Cl", "space_group": "C2/m", "property": "spin–orbit splittings at the band edges", "method": {"name": "r²SCAN with spin–orbit coupling", "program": "dft", "known_error": "In our tests on 11 semiconductors with no atom heavier than tellurium, r²SCAN's split-off energies were typically 5% under the measured ones (in Carrier and Wei, arXiv:cond-mat/0403409), while its gaps are usually too narrow, and its spin splittings have had only one test against measurement (Sakano et al., arXiv:1205.3005)."}, "notes": ["The bands, and so the gap, were made self-consistent with spin–orbit coupling, with no atom moved.", "The crystal has an inversion, which with time reversal keeps every level twofold, so no band's spins are split.", "Coordinates of k are in the reciprocal axes of the conventional cell.", "The remaining notes are on the crystal's structure and ground state.", "The gap in r²SCAN is typically 20 to 30% too narrow, by our tests."], "values": {"r²SCAN_gap_without_the_coupling_eV": 5.27, "r²SCAN_gap_with_the_coupling_eV": 5.26, "valence_top_at": "zone-boundary point k = (0, 0, 0.5)", "conduction_bottom_at": "Γ", "valence_spin_splitting_meV": 0, "valence_spin_splitting_coefficient_α_eV_Å": 0, "conduction_spin_splitting_meV": 0, "conduction_spin_splitting_coefficient_α_eV_Å": 0}, "structure": {"cell": {"a": 5.437, "b": 5.514, "c": 6.716, "beta": 113.91}, "sites": [["Na", "2a", 0, 0, 0], ["C", "2c", 0, 0, 0.5], ["O", "4i", 0.1358, 0, 0.4041], ["Cl", "2b", 0, 0.5, 0]], "relaxed_in": "r²SCAN", "starting_structure": "a calculated one from the Alexandria database"}, "ground_state": {"method": "r²SCAN", "program": "dft", "energy_above_hull_meV_per_atom": 39, "magnetic_order": "none"}, "notes_on_the_results": {"notes": ["Without the coupling, neither edge is a threefold level that lies clear of the other bands, so no split-off energy is given."]}, "run_times": {"this_property": ["r²SCAN+SOC single point with band energies (5 atoms, 96 k-points, with a search for the band edges over many further k-points): 9 s on 16 vCPUs (Intel Xeon)."]}}